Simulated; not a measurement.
{"series": "Adatoms on Mo(110) with Ni in a quarter of its top layer", "what_changes": "the adatom", "about": "These values are gathered from the members' own records, and the series may have further members that aren't given here. A pair of members is compared in the methods that have both. The methods disagree on it if two put it in opposite orders, each by more than any stated margin, and it's otherwise too close to tell if one is within that margin. Signs are counted likewise. A percentage is null where the mean size is within the margin. Agreement between methods doesn't show that they're right.", "quantities": [{"quantity": "barrier for hopping, in the easiest direction, in eV", "methods_and_checks": ["Plane-wave PAW in the DFT code. Sites and paths were searched on a learned potential that was corrected to each member's first method, and were converged in every semilocal one, while any hybrid's values are single points. A barrier for hopping is the highest saddle on the lowest route that was found from the adatom's lowest site to a copy of it, less that site's energy. On flat faces, mostly of metals, r²SCAN+rVV10's barriers have a median error of 26% against 87 measurements, which misses our mark of 20%. No strained, capped, alloyed or partly covered metal was among them."], "members": [{"member": "Co", "note": "Its own record lists a doubt.", "r²SCAN+rVV10": 0.761, "PBEsol": 0.667, "RPBE": 0.547}, {"member": "Cu", "note": "Its own record lists a doubt.", "r²SCAN+rVV10": 0.564, "PBEsol": 0.548, "RPBE": 0.387}, {"member": "Mo", "note": "Its own record lists a doubt.", "r²SCAN+rVV10": 1.051, "PBEsol": 1.054, "RPBE": 0.871}, {"member": "Ru", "note": "Its own record lists a doubt.", "r²SCAN+rVV10": 0.796, "PBEsol": 0.817, "RPBE": 0.702}, {"member": "W", "note": "Its own record lists a doubt.", "r²SCAN+rVV10": 1.327, "PBEsol": 1.31, "RPBE": 1.115}], "agreement": {"margin": 0.02, "all methods": {"on_each_member's_sign": {"agree": 5, "disagree": 0}, "on_each_pair's_order": {"agree": 10, "disagree": 0}}, "PBEsol against r²SCAN+rVV10": {"on_each_member's_sign": {"agree": 5, "disagree": 0}, "on_each_pair's_order": {"agree": 10, "disagree": 0}, "mean_difference": -0.0206, "mean_absolute_difference_as_percent_of_the_mean_size": 3.4, "mean_absolute_difference_in_changes_between_members_as_percent_of_their_mean_size": 13.8}, "RPBE against r²SCAN+rVV10": {"on_each_member's_sign": {"agree": 5, "disagree": 0}, "on_each_pair's_order": {"agree": 10, "disagree": 0}, "mean_difference": -0.175, "mean_absolute_difference_as_percent_of_the_mean_size": 19.5, "mean_absolute_difference_in_changes_between_members_as_percent_of_their_mean_size": 15.1}}}, {"quantity": "barrier for exchange with a surface atom, in eV", "methods_and_checks": ["Plane-wave PAW in the DFT code. Sites and paths were searched on a learned potential that was corrected to each member's first method, and were converged in every semilocal one, while any hybrid's values are single points. In an exchange the adatom takes a surface atom's place, and that atom becomes the adatom. On flat faces, mostly of metals, r²SCAN+rVV10's barriers have a median error of 26% against 87 measurements, which misses our mark of 20%. No strained, capped, alloyed or partly covered metal was among them."], "members": [{"member": "Co", "note": "Its own record lists a doubt.", "r²SCAN+rVV10": 1.02, "PBEsol": 0.708, "RPBE": 0.873}, {"member": "Mo", "note": "Its own record lists a doubt.", "r²SCAN+rVV10": 1.087, "PBEsol": 1.091, "RPBE": 1.149}, {"member": "Ru", "note": "Its own record lists a doubt.", "r²SCAN+rVV10": 1.041, "PBEsol": 0.951, "RPBE": 1.041}, {"member": "W", "note": "Its own record lists a doubt.", "r²SCAN+rVV10": 1.153, "PBEsol": 1.123, "RPBE": 1.166}], "agreement": {"margin": 0.02, "all methods": {"on_each_member's_sign": {"agree": 4, "disagree": 0}, "on_each_pair's_order": {"agree": 5, "disagree": 0, "too_close_to_tell": 1}}, "PBEsol against r²SCAN+rVV10": {"on_each_member's_sign": {"agree": 4, "disagree": 0}, "on_each_pair's_order": {"agree": 6, "disagree": 0}, "mean_difference": -0.107, "mean_absolute_difference_as_percent_of_the_mean_size": 10.1, "mean_absolute_difference_in_changes_between_members_as_percent_of_their_mean_size": 226.5}, "RPBE against r²SCAN+rVV10": {"on_each_member's_sign": {"agree": 4, "disagree": 0}, "on_each_pair's_order": {"agree": 5, "disagree": 0, "too_close_to_tell": 1}, "mean_difference": -0.018, "mean_absolute_difference_as_percent_of_the_mean_size": 5.2, "mean_absolute_difference_in_changes_between_members_as_percent_of_their_mean_size": 143.8}}}, {"quantity": "adsorption energy, in eV", "methods_and_checks": ["Plane-wave PAW in the DFT code. Sites and paths were searched on a learned potential that was corrected to each member's first method, and were converged in every semilocal one, while any hybrid's values are single points. An adsorption energy is from the clean slab and the free atom, and is negative where the atom binds. Against 26 measured adsorption energies of metal atoms, nearly all on metals, r²SCAN+rVV10's median error is 26% (0.53 eV; always guessing the measured median gives 15%), and it binds too strongly in 21. That misses our mark of 10%."], "members": [{"member": "Co", "note": "Its own record lists a doubt.", "r²SCAN+rVV10": -4.407, "PBEsol": -5.229, "RPBE": -3.917}, {"member": "Cu", "note": "Its own record lists a doubt.", "r²SCAN+rVV10": -3.923, "PBEsol": -3.895, "RPBE": -3.023}, {"member": "Mo", "note": "Its own record lists a doubt.", "r²SCAN+rVV10": -5.012, "PBEsol": -6.093, "RPBE": -4.74}, {"member": "Ru", "note": "Its own record lists a doubt.", "r²SCAN+rVV10": -6.164, "PBEsol": -7.158, "RPBE": -5.642}, {"member": "W", "note": "Its own record lists a doubt.", "r²SCAN+rVV10": -6.756, "PBEsol": -7.604, "RPBE": -6.211}], "agreement": {"margin": 0.02, "all methods": {"on_each_member's_sign": {"agree": 5, "disagree": 0}, "on_each_pair's_order": {"agree": 10, "disagree": 0}}, "PBEsol against r²SCAN+rVV10": {"on_each_member's_sign": {"agree": 5, "disagree": 0}, "on_each_pair's_order": {"agree": 10, "disagree": 0}, "mean_difference": -0.743, "mean_absolute_difference_as_percent_of_the_mean_size": 14.4, "mean_absolute_difference_in_changes_between_members_as_percent_of_their_mean_size": 32.2}, "RPBE against r²SCAN+rVV10": {"on_each_member's_sign": {"agree": 5, "disagree": 0}, "on_each_pair's_order": {"agree": 10, "disagree": 0}, "mean_difference": 0.546, "mean_absolute_difference_as_percent_of_the_mean_size": 10.4, "mean_absolute_difference_in_changes_between_members_as_percent_of_their_mean_size": 17.7}}}]}